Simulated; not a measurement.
{"formula": "La2SiCl2", "space_group": "P-3m1", "property": "band gap", "method": {"name": "HSE06, without phonons or spin–orbit coupling, but for the values that name the coupling", "program": "dft", "known_error": "In our tests on 27 semiconductors to which it gave under 1 eV, HSE06 missed the measured gap by 0.2 eV on average."}, "caution": "The crystal's structure or ground state is in some doubt; see the notes after the results.", "values": {"band_gap_eV": 0.69, "gap_type": "indirect", "valence_top_at": "Γ", "conduction_bottom_at": "M", "least_direct_gap_eV": 0.9, "least_direct_gap_at": "M", "band_gap_with_spin_orbit_eV": 0.68}, "structure": {"cell": {"a": 4.455, "c": 8.404}, "sites": [["La", "2d", "1/3", "2/3", 0.2016], ["Si", "1a", 0, 0, 0], ["Cl", "2d", "1/3", "2/3", 0.6279]], "relaxed_in": "r²SCAN+rVV10", "starting_structure": "a calculated one from the Alexandria database"}, "ground_state": {"method": "r²SCAN+rVV10", "program": "dft", "energy_above_hull_meV_per_atom": 14, "band_gap_eV": 0.55, "magnetic_order": "none"}, "notes_on_the_results": {"notes": ["The gap with spin–orbit coupling is HSE06's, less the 0.01 eV that the coupling takes from the gap in r²SCAN on this structure.", "The remaining notes are on the crystal's structure and ground state.", "The crystal's strongest bonds, judged by their lengths, formed layers before its relaxation, and now form a three-dimensional network."]}, "run_times": {"this_property": ["HSE06 single point with band energies (5 atoms, 144 k-points, bands at 1 k-point): 8 s on 16 vCPUs (AMD EPYC).", "r²SCAN single point, 2 runs (5 atoms): 5 s (75 k-points) and 9 s (375 k-points) on 4 vCPUs (Intel Xeon).", "r²SCAN single point with band energies, 2 runs (5 atoms, 196 k-points): 9 s (bands at 20 k-points) and 13 s (bands at 118 k-points) on 4 vCPUs (Intel Xeon).", "r²SCAN+SOC single point with band energies (5 atoms, 144 k-points, with a search for the band edges over many further k-points): 4 s on 16 vCPUs (AMD EPYC).", "Together these used 5.6 vCPU-minutes.", "Of these, the runs added for a study of the band edges with spin–orbit coupling (methods run: r²SCAN, r²SCAN+SOC) used 3.5 vCPU-minutes.", "A calculation may also rest on runs that weren't added for it."]}}